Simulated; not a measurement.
{"step": "CH3C(C)CCH2* → CH3CC* + CH2C*", "face": "Ru(0001)", "about": "Part of a network of reactions for the thermal atomic layer deposition of Ru on itself. The slab was cut from the crystal at rev-vdW-DF2's lattice (a = 2.711, c = 4.276 Å), and is 6.4 Å thick, with its lowest 50% of atoms held. In rev-vdW-DF2's tests of this slab with Cl, CO and an adatom, a finer k-mesh than the energies' moved an energy of adsorption by up to 0.01 eV (0.5%), a wider cell (where the site was the same) by 0.01 eV (0.6%), and more held layers by 0.07 eV (3.3%), where the percentages are of those energies' mean size.", "method": "Plane-wave PAW DFT in our DFT code. rev-vdW-DF2 made the structures and vibrations, from starts that learned potentials proposed, and r²SCAN+rVV10, optB88-vdW and RPBE are single points on those structures. optB88-vdW is close kin to rev-vdW-DF2, so their agreement shows little, and RPBE has no dispersion, so it binds large fragments too weakly. A star marks what is adsorbed. Each fragment is alone in its cell on a clean face, where a film that grows is crowded and rough. Energies are electronic, with no zero-point energy unless they say so. The slab is Ru64, with its lowest 32 atoms held, in a cell of 1.02 nm² by 25 Å, with a dipole correction. Its k-mesh is 2×2 shifted for structures and 3×3 shifted for energies, which are extrapolated from a Gaussian smearing of 0.2 eV. Each energy had a search for lower electronic states. rev-vdW-DF2's also tested for a magnet, and the other methods have spin only where it found one. Wavenumbers are with the slab held still, so by the reduced mass the stretch of a bond to one of its atoms is too low, by up to about half where that atom is much the lighter. Reactants and products are each at their lowest found, and apart, from runs that aren't among those timed here. Atoms count as bonded within 1.22 times the sum of their covalent radii plus 0.1 Å, and hollows of different stacking aren't told apart.", "search": "The learned potential PET-MAD began 18 scans and 40 guesses with the bonds half made, and refined the lowest, which it also tried at 24 other places. Another learned potential climbed from 32 copies of the lowest tops. DFT tried 4 of the lowest paths, and a lower one may exist. Moves between sites and conformers are taken to be faster than the step. One calculator jumped between all these structures, which is the likely cause of any warning on its trajectory's energy.", "known_errors": ["Against 15 barriers of small molecules on Ru, Rh, Ir and NiAl, derived from measurements (three are those of functionals that match molecular beams, one of them RPBE), the mean absolute error was 0.41 eV (46% of the mean size) in rev-vdW-DF2, 0.50 (55%) in r²SCAN+rVV10, 0.35 (39%) in optB88-vdW and 0.16 (18%) in RPBE. On average rev-vdW-DF2 put the 7 from the gas 0.56 eV (77%) too low, the 5 splittings on the surface 0.29 eV (31%) too low and the 3 recombinations 0.28 eV (22%) too high. In rev-vdW-DF2, 29 differences between them of over 0.2 eV (0.87 on average) were 58% off, and 86% had the right sign. So rev-vdW-DF2 missed our pass mark (0.2 eV and 25%, with differences under 50% off and 85% right in sign). RPBE met it. Trends between faces are barely tested. No measured case had a halogen, a precursor or a large ligand, or was on Mo or a silicide.", "A random 162 steps were searched again on PET-MAD alone, about three times as hard and from another seed. In rev-vdW-DF2 its top was over 0.1 eV lower (about 14% of a typical barrier) in 24, and that much higher in 11. Only 10 of the lower ones were converged saddles that lead to the products, and those were at most 0.5 eV lower.", "As a test of the program alone, VASP made r²SCAN+rVV10 single points on the same structures for 1099 steps of smaller fragments without spin. Its barriers differed from our DFT code's by a mean 0.004 eV (0.6% of their mean size), and by at most 0.03."], "outcome": "The top is a saddle that was converged on DFT's forces, with a negative curvature along its mode. DFT relaxations from its two sides gave the structures before and after it. Those could stop at 0.05 eV/Å, so either may be a shelf and no true minimum.", "top_above_the_reactants_eV": {"rev-vdW-DF2": 0.9, "r²SCAN+rVV10": 0.91, "optB88-vdW": 0.92, "RPBE": 0.9, "range": "0.02 eV, 2% of their mean size (0.02 eV without RPBE)"}, "reaction_energy_eV": {"rev-vdW-DF2": -0.16, "r²SCAN+rVV10": -0.26, "optB88-vdW": -0.13, "RPBE": -0.22, "range": "0.13 eV, 68% of their mean size (0.13 eV without RPBE)", "signs": "agree"}, "rates": {"about": "By transition-state theory, at kT/h over the highest in free energy of the top and the two sides, with no tunnelling, diffusion or count of equivalent paths. Where two fragments meet, a constant is per site, and is to be multiplied by both coverages. The adsorbate's atoms vibrate harmonically on a rigid slab, with imaginary modes and those under 50 cm⁻¹ raised to that, which understates the entropy of what is loosely bound.", "°C": [200, 300, 400], "forward": {"rev-vdW-DF2_zero_point_change_to_the_top_eV": -0.07, "rev-vdW-DF2_prefactor_over_the_top_at_300_°C_per_s": "1.4e+13", "log10_rate_constant_per_s": {"rev-vdW-DF2": [4.2, 5.8, 7.0], "r²SCAN+rVV10": [4.1, 5.7, 6.9], "optB88-vdW": [3.9, 5.6, 6.8], "RPBE": [4.2, 5.8, 7.0], "range": [0.3, 0.2, 0.2], "range_without_RPBE": [0.3, 0.2, 0.2]}}, "backward": {"rev-vdW-DF2_zero_point_change_to_the_top_eV": 0.0, "rev-vdW-DF2_prefactor_over_the_top_at_300_°C_per_s": "3.1e+12", "log10_rate_constant_per_s": {"rev-vdW-DF2": [1.1, 3.1, 4.5], "r²SCAN+rVV10": [0.0, 2.2, 3.7], "optB88-vdW": [1.3, 3.3, 4.6], "RPBE": [0.6, 2.7, 4.1], "range": [1.3, 1.1, 0.9], "range_without_RPBE": [1.3, 1.1, 0.9]}}}, "in_rev-vdW-DF2": {"apart": {"CH3C(C)CCH2*": "C to 3 Ru; C to 1 Ru (×2); C to 2 Ru", "CH2C*": "C to 3 Ru; C to 1 Ru", "CH3CC*": "C to 3 Ru (×2)"}, "along_the_path": {"before": {"eV_against_the_top_on_the_structures_mesh": -0.89, "parting_C2–C7_Å": 1.45, "bonded": "C to 3 Ru; C to 1 Ru (×2); C to 2 Ru"}, "top": {"eV_against_the_top_on_the_structures_mesh": 0.0, "parting_C2–C7_Å": 1.98, "bonded": "C to 3 Ru (×2); C to 1 Ru (×2)"}, "after": {"eV_against_the_top_on_the_structures_mesh": -0.86, "parting_C2–C7_Å": 3.06, "bonded": "C to 3 Ru (×2); C to 2 Ru; C to 1 Ru"}}, "at_the_top": {"bonds_to_the_slab_Å": {"C1–Ru(s)": [2.0, 2.03, 2.15], "C2–Ru(s)": [2.06], "C7–Ru(s)": [2.02, 2.12, 2.16], "C8–Ru(s)": [2.21]}, "own_bonds_Å": {"C1–C2": 1.37, "C2–C3": 1.48, "C7–C8": 1.43}, "bader_charge_e": -0.91, "bader_charges_e": {"C1": -0.46, "C2": -0.16, "C3": 0.06, "C7": -0.43, "C8": -0.12}, "work_function_eV": {"clean": 5.3, "with_it": 4.54}, "d_band_centre_of_the_bonded_atoms_when_clean_eV": -1.46, "largest_move_of_a_slab_atom_Å": 0.12, "wavenumbers_cm-1": "427i 91 154 162 215 303 324 362 382 415 453 480 554 636 863 901 956 976 1016 1189 1337 1396 1403 1413 1430 2934 2996 2998 3024 3068", "structure_Å": "C1 0.00 0.00 1.31; C2 0.03 1.16 2.04; C3 0.50 1.52 3.40; H4 0.94 2.52 3.43; H5 1.25 0.78 3.71; H6 -0.34 1.48 4.12; C7 -1.39 2.40 1.43; C8 -1.44 3.60 2.21; H9 -0.57 3.93 2.78; H10 -2.40 3.89 2.64; Ru(s) -1.39 -0.72 0.06; Ru(s) 1.46 -0.70 0.08; Ru(s) 0.10 1.75 0.06; Ru(s) -2.71 1.67 0.09; Ru(s) -1.30 4.08 0.06"}}, "run_times": ["a search for a fragment's poses with the learned potential PET-MAD (74 atoms): 211 s on 16 vCPUs (AMD EPYC).", "a search for a step's saddles with the learned potential PET-MAD (74 atoms): 1,160 s on 16 vCPUs (AMD EPYC).", "rev-vdW-DF2 search for a saddle and its ends in our DFT code, with the learned potential PET-MAD choosing the steps, 2 runs (74 atoms): 404 to 572 s each on 16 vCPUs (AMD EPYC).", "rev-vdW-DF2 relaxation of a slab in our DFT code (64 atoms): 29 s on 16 vCPUs (AMD EPYC).", "rev-vdW-DF2 single point on a slab in our DFT code, with a search for lower electronic states, 3 runs (64 to 74 atoms): 18 to 319 s each on 16 vCPUs (AMD EPYC).", "r²SCAN+rVV10 single point on a slab in our DFT code, with a search for lower electronic states, 2 runs (64 to 74 atoms): 115 to 140 s each on 16 vCPUs (AMD EPYC).", "optB88-vdW single point on a slab in our DFT code, with a search for lower electronic states, 2 runs (64 to 74 atoms): 35 to 43 s each on 16 vCPUs (AMD EPYC).", "RPBE single point on a slab in our DFT code, with a search for lower electronic states, 2 runs (64 to 74 atoms): 31 to 37 s each on 16 vCPUs (AMD EPYC).", "searches for saddles and their ends with a learned potential, and not DFT (74 atoms): 13 s on one shared H100.", "rev-vdW-DF2 force constants of an adsorbate by finite differences in our DFT code, 2 runs (74 atoms): 370 to 382 s each on 16 vCPUs (AMD EPYC)."]}